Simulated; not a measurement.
{"title": "SiHCl* → Si* + HCl(g), bridging the two atoms of one dimer (Ge and Ge) on otherwise H-covered Si(001)-2×1, with its top layer of Ge", "sort": "elimination from an adsorbed fragment", "process": "epitaxy on Si from the vapour, or its doping, pretreatment or contamination", "equation": "SiHCl* → Si* + HCl(g)", "surface": "H-covered Si(001)-2×1, with its top layer of Ge: rows of dimers, eight to a cell. Each dangling bond bears H, except at the reacting site. The site is the two atoms of one dimer (Ge and Ge), which the group bridges. In the equation, * marks a group on the surface.", "series": [{"series": "elimination from an adsorbed fragment, as the reaction changes (crystal: Si; face: (001)-2×1; cover of the other sites: H; top layers: with its top layer of Ge; bridging the two atoms of one dimer (Ge and Ge))", "what_changes": "the reaction", "here": "SiHCl* → Si* + HCl(g)"}, {"series": "elimination from an adsorbed fragment, as the top layers change (reaction: SiHCl* → Si* + HCl(g); crystal: Si; face: (001)-2×1; cover of the other sites: H; site: the two atoms of one dimer, bridged)", "what_changes": "the top layers", "here": "with its top layer of Ge, bridging the two atoms of one dimer (Ge and Ge)"}, {"series": "elimination from an adsorbed fragment, as the cover of the other sites changes (reaction: SiHCl* → Si* + HCl(g); crystal: Si; face: (001)-2×1; top layers: with its top layer of Ge; bridging the two atoms of one dimer (Ge and Ge))", "what_changes": "the cover of the other sites", "here": "H"}, {"series": "elimination from an adsorbed fragment, as the site changes (reaction: SiHCl* → Si* + HCl(g); crystal: Si; face: (001)-2×1; cover of the other sites: H; top layers: with its top layer of Ge)", "what_changes": "the site", "here": "bridging the two atoms of one dimer (Ge and Ge)"}], "method": {"slab": "The slab has 7 atomic layers, and was built at the bulk's r²SCAN+rVV10 lattice constants. Its lowest two layers are held, as is the underside's ending of H. The top's reconstruction and cover were chosen, and weren't tested against others. For this record DFT relaxed all but the 64 held atoms of the slab's 161 (Ge₁₆Si₉₇H₄₇Cl), in a periodic cell of 15.37 by 15.37 Å at 90° (2.36 nm²) that is 25 Å high.", "dft": "Plane-wave PAW DFT in our DFT code, with a cutoff of 510 eV (around which the plane waves fade out), the single k-point (0.25, 0.25), Gaussian smearing of 0.02 eV and a dipole correction. Each gas is one molecule in a box, at the same cutoff. Structures were converged on r²SCAN+rVV10's own forces, to 0.03 eV/Å unless a doubt says otherwise, by our optimiser, in which a learned potential only chooses the next point. Each energy is then a single point with a search for lower electronic states, magnetic ones included. The values in HSE06-D3(BJ), rev-vdW-DF2 and RPBE are such single points on r²SCAN+rVV10's structures, and not those methods' own minima or saddles. RPBE has no dispersion term, so can put a state that dispersion binds, as it does a large adsorbed molecule, far too high.", "search": "Paths were searched with the potential PET-MAD (PET-MAD-S 1.6, learned from r²SCAN without spin), with D3(BJ) added. From 1 choice of reacting atoms it relaxed 98 poses with the bonds half made, tried to climb from 4 of them to saddles, and drove the bonds from 10 other starts, and found 13 paths, repeats included. One of the lowest paths was then tried in DFT. Each saddle has a negative curvature in DFT, and was followed down on both sides. A lower path, or another reaction altogether, may exist.", "clusters": "A value “on a cluster” is the slab's in HSE06-D3(BJ), plus the named method's less HSE06-D3(BJ)'s on H5ClGe2Si, which is cut from each structure around the reacting atoms, with H on its 4 cut bonds. A gas is its own cluster. Those runs are our DFT code's, all-electron and scalar-relativistic, with the functionals in x2c-TZVPPall with added diffuse functions, and with no counterpoise correction. CCSD(T) is on restricted Hartree–Fock orbitals, with a frozen core and frozen natural orbitals, in x2c-TZVPPall, and MP2 adds the step to x2c-QZVPPall with diffuse functions, without extrapolating. Whatever the cluster leaves out, such as most of a molecule's binding by dispersion, stays the hybrid's. As a test of the cut, the change from r²SCAN+rVV10 to HSE06-D3(BJ) in the barrier differs by 0.00 eV between cluster and slab, or 0% of that value.", "zero_point_terms": "They are harmonic, from the vibrations of 5 atoms at and around the reacting bonds, with all the others held. Each is for r²SCAN+rVV10's own states, and needn't suit a method whose value is between others.", "warnings": "The optimiser's points go through the program's interface for dynamics, which can warn of a trajectory's energy whenever the search jumps to an unrelated structure. A real change of electronic state at a given structure shows against its single point, and is then listed as a doubt."}, "known_errors": ["This sort of step hasn't been checked against measurements. Where 17 of our saddles' energies from the gas were set against experiments, mostly for small molecules on silicon and metals, r²SCAN+rVV10 was off by 0.38 eV on average (70% of their mean size), and too low in 16. On the same structures the error was 0.30 eV (55%) in rev-vdW-DF2, 0.28 eV (51%) in RPBE.", "In 94 random steps of this kind, a second search with two to four times the tries found a path more than 0.1 eV lower, or one with no barrier, in 6, where barriers averaged 1.0 eV. Six slower ones hadn't ended, and neither search can find a mechanism that wasn't among its routes.", "On our structures, mostly of non-metals, VASP's single points repeated 133 of r²SCAN+rVV10's barriers to 0.008 eV on average (1% of their mean size), and 159 reaction energies to 0.012 eV (1%). A finer k-mesh moved such values by under 0.01 eV on average (under 1%), and by 0.17 eV at most.", "Energies are electronic ones, extrapolated to no smearing, with no zero-point, thermal or entropy terms and no spin–orbit coupling. They hold for this slab and coverage, and the slab's size wasn't varied for this case."], "reacting_bonds": {"site_and_mechanism": "the group's Cl leaves with one of its own H atoms", "bonds_to_form": ["Cl160–H161"], "bonds_to_break": ["Si159–Cl160", "Si159–H161"]}, "outcome": "One saddle was found on the path.", "values": [{"quantity": "barrier", "definition": "The energy of the saddle less that of the surface before the step.", "eV": {"r²SCAN+rVV10": 2.63, "CCSD(T) on a cluster": 2.79, "HSE06-D3(BJ)": 2.64, "rev-vdW-DF2": 2.38, "RPBE": 2.37, "ωB97M-V on a cluster": 2.78}, "agreement": "The slab's 3 methods with dispersion span 0.26 eV, or 10% of r²SCAN+rVV10's value.", "zero_point_term_to_add_eV": {"r²SCAN+rVV10": -0.12}}, {"quantity": "reverse barrier", "definition": "The energy of the saddle less that of the path's end.", "eV": {"r²SCAN+rVV10": 0.3, "CCSD(T) on a cluster": 0.68, "HSE06-D3(BJ)": 0.44, "rev-vdW-DF2": 0.41, "RPBE": 0.47, "ωB97M-V on a cluster": 0.62}, "agreement": "The slab's 3 methods with dispersion span 0.14 eV, or 47% of r²SCAN+rVV10's value.", "zero_point_term_to_add_eV": {"r²SCAN+rVV10": -0.04}}, {"quantity": "reaction energy", "definition": "The energy of the products apart less that of the surface before the step. It's negative where the step releases energy. The surface after was relaxed from this path's end, and may not be in its lowest form.", "eV": {"r²SCAN+rVV10": 2.43, "CCSD(T) on a cluster": 2.23, "HSE06-D3(BJ)": 2.35, "rev-vdW-DF2": 2.07, "RPBE": 1.84, "ωB97M-V on a cluster": 2.28}, "agreement": "The slab's 3 methods with dispersion agree on the sign, and span 0.36 eV, or 15% of r²SCAN+rVV10's value. RPBE, without dispersion, has the same sign as r²SCAN+rVV10.", "zero_point_term_to_add_eV": {"r²SCAN+rVV10": -0.08}}, {"quantity": "reaction energy before anything leaves", "definition": "The energy of the path's end less that of the surface before the step.", "eV": {"r²SCAN+rVV10": 2.33, "CCSD(T) on a cluster": 2.11, "HSE06-D3(BJ)": 2.2, "rev-vdW-DF2": 1.97, "RPBE": 1.9, "ωB97M-V on a cluster": 2.16}, "agreement": "The slab's 3 methods with dispersion agree on the sign, and span 0.36 eV, or 15% of r²SCAN+rVV10's value. RPBE, without dispersion, has the same sign as r²SCAN+rVV10.", "zero_point_term_to_add_eV": {"r²SCAN+rVV10": -0.08}}, {"quantity": "desorption energy of what leaves", "definition": "The energy of the products apart less that of the path's end. It includes the surface's relaxation afterwards, and no barrier to it was searched for.", "eV": {"r²SCAN+rVV10": 0.11, "CCSD(T) on a cluster": 0.12, "HSE06-D3(BJ)": 0.15, "rev-vdW-DF2": 0.1, "RPBE": -0.06, "ωB97M-V on a cluster": 0.11}, "agreement": "The slab's 3 methods with dispersion agree on the sign, and span 0.05 eV, or 45% of r²SCAN+rVV10's value. RPBE, without dispersion, has the opposite sign to r²SCAN+rVV10.", "zero_point_term_to_add_eV": {"r²SCAN+rVV10": 0.0}}], "rate_constants": {"about": "log₁₀ of rates in s⁻¹ over one saddle at one site, by harmonic transition-state theory. Each takes its method's energies, and r²SCAN+rVV10's quantum vibrations of the atoms that the zero-point terms cover, with those under 50 cm⁻¹ raised to that. The spread is that of the methods with dispersion. It isn't the whole error, since tunnelling, other paths, anharmonic motion and the other atoms' entropy are left out. None is given where a barrier is too low for the theory, or from a molecule that the method binds by under 3kT. They haven't been checked against measurements, and aren't rates of growth or etching.", "tables": [{"of": "From the surface before the step over the saddle.", "rates": [{"celsius": 400, "log10_per_second": {"r²SCAN+rVV10": -5.3, "CCSD(T) on a cluster": -6.6, "HSE06-D3(BJ)": -5.4, "rev-vdW-DF2": -3.5, "RPBE": -3.4, "ωB97M-V on a cluster": -6.5}, "spread_in_decades": 3.1}, {"celsius": 600, "log10_per_second": {"r²SCAN+rVV10": -0.9, "CCSD(T) on a cluster": -1.9, "HSE06-D3(BJ)": -1.0, "rev-vdW-DF2": 0.5, "RPBE": 0.5, "ωB97M-V on a cluster": -1.8}, "spread_in_decades": 2.4}, {"celsius": 800, "log10_per_second": {"r²SCAN+rVV10": 1.8, "CCSD(T) on a cluster": 1.1, "HSE06-D3(BJ)": 1.8, "rev-vdW-DF2": 3.0, "RPBE": 3.0, "ωB97M-V on a cluster": 1.1}, "spread_in_decades": 1.9}, {"celsius": 1000, "log10_per_second": {"r²SCAN+rVV10": 3.7, "CCSD(T) on a cluster": 3.1, "HSE06-D3(BJ)": 3.7, "rev-vdW-DF2": 4.7, "RPBE": 4.8, "ωB97M-V on a cluster": 3.1}, "spread_in_decades": 1.6}]}]}, "states": {"about": "All of these are r²SCAN+rVV10's, unless a key names another method. An atom's number is its place in the cell, and a bonded neighbour is any atom within about 1.3 times the sum of the covalent radii, which at a saddle can be a mere contact. Energies count from the surface before the step, with any arriving gas far away. An imaginary wavenumber is from DFT's curvature along a direction that the optimiser's model gave, so its size is a lower limit. Stiff vibrations are the harmonic ones above 1300 cm⁻¹, of the atoms around the reacting bonds alone. Bader's charges are left out where their basins were doubtful, and on a slab with covalent bonds between like atoms, where their signs can mislead. Löwdin's are on another scale, and are too positive by the electrons that their orbitals miss, as their mean shows. A slab's gap and edges are those of the whole thin slab at its k-points, surface states and underside included, so they aren't the material's own. Those points omit Γ, so they can overstate even the slab's gap, and serve only to compare states. Where a molecule has no bound empty level, its LUMO is a state of its box. The dipole is the whole cell's, and is positive where its positive end is on top.", "in_order": [{"state": "the surface before the step", "is": "a minimum", "energy_eV": 0.0, "lengths_Å": {"Cl160–H161": 2.92, "Si159–Cl160": 2.05, "Si159–H161": 1.48}, "stiff_vibrations_per_cm": [2201], "bonded_neighbours_Å": {"Si159": "H161 1.48, Cl160 2.05, Ge11 2.33, Ge12 2.33", "Cl160": "Si159 2.05", "H161": "Si159 1.48"}, "loewdin_charges_e": {"Si159": 0.62, "Cl160": -0.21, "H161": -0.05, "mean of all atoms": 0.04}, "gap_eV": {"r²SCAN+rVV10": 1.77, "HSE06-D3(BJ)": 2.15}, "band_edges_from_the_vacuum_eV": {"r²SCAN+rVV10": {"highest_filled": -5.09, "lowest_empty": -3.32}, "HSE06-D3(BJ)": {"highest_filled": -5.25, "lowest_empty": -3.1}}, "dipole_e_Å": 0.2}, {"state": "the path's start", "is": "a minimum", "energy_eV": 0.0, "lengths_Å": {"Cl160–H161": 2.91, "Si159–Cl160": 2.05, "Si159–H161": 1.48}}, {"state": "the saddle", "is": "a saddle", "energy_eV": 2.63, "lengths_Å": {"Cl160–H161": 1.47, "Si159–Cl160": 2.59, "Si159–H161": 1.76}, "angles_deg": {"Si159–Cl160–H161": 40, "Si159–H161–Cl160": 106}, "imaginary_wavenumber_per_cm": 590, "stiff_vibrations_per_cm": [1405], "bonded_neighbours_Å": {"Si159": "H161 1.76, Ge11 2.36, Ge12 2.36, Cl160 2.59", "Cl160": "H161 1.47, Si159 2.59", "H161": "Cl160 1.47, Si159 1.76"}, "loewdin_charges_e": {"Si159": 0.27, "Cl160": -0.16, "H161": 0.17, "mean of all atoms": 0.04}, "gap_eV": {"r²SCAN+rVV10": 1.14, "HSE06-D3(BJ)": 1.52}, "dipole_e_Å": 0.23}, {"state": "the path's end", "is": "a minimum", "energy_eV": 2.33, "lengths_Å": {"Cl160–H161": 1.28, "Si159–Cl160": 3.97, "Si159–H161": 2.9}, "stiff_vibrations_per_cm": [2889], "bonded_neighbours_Å": {"Si159": "Ge11 2.33, Ge12 2.33", "Cl160": "H161 1.28", "H161": "Cl160 1.28"}, "loewdin_charges_e": {"Si159": 0.1, "Cl160": -0.18, "H161": 0.26, "mean of all atoms": 0.04}, "gap_eV": {"r²SCAN+rVV10": 1.18, "HSE06-D3(BJ)": 1.54}, "dipole_e_Å": 0.12}, {"state": "the surface after the step", "is": "a minimum", "bonded_neighbours_Å": {"Si159": "Ge11 2.34, Ge12 2.34"}, "loewdin_charges_e": {"Si159": 0.15, "mean of all atoms": 0.04}, "gap_eV": {"r²SCAN+rVV10": 1.24, "HSE06-D3(BJ)": 1.62}, "band_edges_from_the_vacuum_eV": {"r²SCAN+rVV10": {"highest_filled": -5.01, "lowest_empty": -3.77}, "HSE06-D3(BJ)": {"highest_filled": -5.15, "lowest_empty": -3.53}}, "dipole_e_Å": 0.21}, {"state": "the leaving gas", "is": "a molecule of HCl", "lengths_Å": {"Cl160–H161": 1.28}, "stiff_vibrations_per_cm": [2971], "bonded_neighbours_Å": {"Cl160": "H161 1.28", "H161": "Cl160 1.28"}, "loewdin_charges_e": {"Cl160": -0.19, "H161": 0.28, "mean of all atoms": 0.05}, "homo_lumo_gap_eV": {"r²SCAN+rVV10": 7.77, "HSE06-D3(BJ)": 8.29}}]}, "structures": {"about": "Positions in Å of the reacting groups and the atoms that hold them, with the vacuum along +z. The slab is periodic in its plane, so two bonded atoms may be printed a cell apart. The minima and saddles are r²SCAN+rVV10's.", "the path's start": "Ge11 8.24 7.69 15.00; Ge12 10.98 7.68 15.00; Si159 9.61 7.58 16.88; Cl160 9.61 9.15 18.21; H161 9.61 6.29 17.61", "the saddle": "Ge11 8.27 7.69 15.01; Ge12 10.95 7.69 15.01; Si159 9.61 7.28 16.91; Cl160 9.60 9.48 18.28; H161 9.62 8.02 18.50", "the path's end": "Ge11 8.16 7.71 15.12; Ge12 11.05 7.71 15.12; Si159 9.61 6.65 16.61; Cl160 9.63 9.99 18.75; H161 9.68 8.71 18.64"}, "run_times": ["relaxations with the learned potential PET-MAD and D3(BJ) (161 atoms): 50 s on 8 vCPUs (AMD EPYC).", "search for the step's paths with the learned potential PET-MAD and D3(BJ) (161 atoms): 1,795 s on 16 vCPUs (AMD EPYC).", "r²SCAN+rVV10 relaxation in our DFT code, with the learned potential PET-MAD choosing the steps, 2 runs (159 to 161 atoms): 80 to 95 s each on 16 vCPUs (AMD EPYC).", "r²SCAN+rVV10 single point in our DFT code, with a search for lower electronic states, 6 runs (159 to 161 atoms): 179 to 1,603 s each on 16 vCPUs (AMD EPYC, Intel Xeon).", "r²SCAN+rVV10 search for saddles and their ends in our DFT code, with the learned potential PET-MAD choosing the steps (161 atoms): 1,002 s on 16 vCPUs (Intel Xeon).", "r²SCAN+rVV10 relaxation of a molecule in our DFT code, with the learned potential PET-MAD choosing the steps (2 atoms): 34 s on 8 vCPUs (Intel Xeon).", "r²SCAN+rVV10 single point of a molecule in our DFT code, with a search for lower electronic states (2 atoms): 31 s on 8 vCPUs (Intel Xeon).", "rev-vdW-DF2 single point of a molecule in our DFT code, with a search for lower electronic states (2 atoms): 16 s on 8 vCPUs (Intel Xeon).", "RPBE single point of a molecule in our DFT code, with a search for lower electronic states (2 atoms): 10 s on 8 vCPUs (Intel Xeon).", "HSE06-D3(BJ) single point of a molecule in our DFT code, with a search for lower electronic states (2 atoms): 17 s on 8 vCPUs (Intel Xeon).", "rev-vdW-DF2 single point in our DFT code, with a search for lower electronic states (161 atoms): 135 s on 16 vCPUs (AMD EPYC).", "RPBE single point in our DFT code, with a search for lower electronic states (161 atoms): 95 s on 16 vCPUs (AMD EPYC).", "HSE06-D3(BJ) single point in our DFT code, with a search for lower electronic states (161 atoms): 27 s on one H200.", "rev-vdW-DF2 single points on 3 structures in our DFT code, with a search for lower electronic states (161 atoms): 372 s on 16 vCPUs (AMD EPYC).", "RPBE single points on 3 structures in our DFT code, with a search for lower electronic states (161 atoms): 282 s on 16 vCPUs (AMD EPYC).", "HSE06-D3(BJ) single points on 3 structures in our DFT code, with a search for lower electronic states (161 atoms): 74 s on one H200.", "r²SCAN+rVV10 force constants by finite differences in our DFT code, 4 runs (159 to 161 atoms): 358 to 618 s each on 16 vCPUs (AMD EPYC).", "r²SCAN+rVV10 force constants by finite differences in our DFT code (2 atoms): 37 s on 8 vCPUs (Intel Xeon).", "single points of a molecule or a capped cluster in HSE06-D3(BJ), ωB97M-V, r²SCAN+rVV10, in a triple-zeta basis, in our DFT code, 5 runs (2 to 9 atoms): 6 to 17 s each on 8 vCPUs (AMD EPYC, Intel Xeon).", "CCSD(T) of a molecule or a capped cluster in a triple-zeta basis, with MP2 in a quadruple-zeta one, in our DFT code, 3 runs (9 atoms): 45 to 54 s each on 16 vCPUs (AMD EPYC, Intel Xeon).", "CCSD(T) of a molecule or a capped cluster in a triple-zeta basis, with MP2 in a quadruple-zeta one, in our DFT code, 2 runs (2 to 7 atoms): 6 to 36 s each on 8 vCPUs (AMD EPYC)."]}